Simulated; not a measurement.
{"formula": "RbLiI2Br6", "space_group": "P1", "property": "orbital make-up of the electronic states", "method": {"name": "r²SCAN+rVV10, with Löwdin's projections of the states", "program": "our DFT code", "known_error": "In our tests on 61 crystals, our DFT code and VASP agreed within 0.05 eV on a centre and 1 point on a share nine times in ten, but another choice of orbitals often changes a share by 10 to 60% of itself, and typically moves a centre by 0.1 eV, or by 0.3 for an early metal's d and 0.7 for a metal's p."}, "notes": ["Our DFT code projects the states on free atoms' orbitals, made orthogonal by Löwdin's method, and our own script averages over energy, so counts and shares are approximate.", "A shell's centre is the mean energy of the middle 80% of its filled states, over all its element's atoms, and its marks are the means around their 10% and 90% points. Its count includes its share of the bonds, so a formally empty shell has one too.", "Energies are from the Fermi level, and states are counted down to −17 eV. A shell may have gaps between its marks, so its centre is a mean and needn't be a level. Weight in a distant band can pull a mark far out, and the centre too.", "Densities of states are of both spins, and are converged to about 5%, except beside narrow peaks and in dips. Those at the Fermi level are averaged over about 0.1 eV, so beside a steep edge they take in its tail.", "The empty d shell of Rb isn't projected on, though those of Ca, Sr and Ba are. So the other atoms' figures take in part of that weight, and can read up to about a fifth higher than they would beside one of those three.", "The rest of the states lies in shells that aren't named, such as most elements' outer s, or in no orbital, as between the atoms. Most metals' empty p shells aren't projected on, so their neighbours' counts and shares take in part of that weight.", "These states are calculated without spin–orbit coupling, which would split Br 4p, I 5p and Rb 4p.", "The remaining notes are on the crystal's structure and ground state.", "Without a U, r²SCAN+rVV10 can turn an insulating oxide or halide with moments into a metal.", "r²SCAN+rVV10 can give a metal moments that are too large, or that the real one lacks, and can choose the wrong order."], "caution": "The crystal's structure or ground state is in some doubt; see the notes after the results.", "values": {"filled_shells": {"Rb 4p": {"electrons_per_atom": 6.0, "centre_eV": -10.45, "lower_mark_eV": -10.5, "upper_mark_eV": -10.4}, "I 5p": {"electrons_per_atom": 4.5, "centre_eV": -3.55, "lower_mark_eV": -6.2, "upper_mark_eV": -1.1}, "Br 4p": {"electrons_per_atom": 5.4, "centre_eV": -2.58, "lower_mark_eV": -4.7, "upper_mark_eV": -1.5}}, "states_at_the_fermi_level_per_eV_per_atom": 0.1, "mean_states_per_eV_per_atom_in_ranges_from_the_fermi_level": {"−1.5 to 0 eV": 0.35, "−0.3 to 0 eV": 0.1, "0 to 0.3 eV": 0.11, "0 to 1.5 eV": 0.29}, "shares_at_the_fermi_level_percent": {"Br 4p": 50, "I 5p": 46, "the rest": 3}, "states_at_the_fermi_level_per_eV_per_atom_of_its_element": {"I 5p": 0.24, "Br 4p": 0.086}}, "structure": {"cell": {"a": 6.065, "b": 8.065, "c": 8.389, "alpha": 68.23, "beta": 81.04, "gamma": 67.68}, "sites": [["Rb", "1a", 0, 0, 0], ["Li", "1a", 0.5671, 0.4348, 0.4785], ["I", "1a", 0.3379, 0.2167, 0.2687], ["I", "1a", 0.6544, 0.7936, 0.7151], ["Br", "1a", 0.1614, 0.7833, 0.7053], ["Br", "1a", 0.1857, 0.559, 0.3091], ["Br", "1a", 0.5164, 0.8716, 0.2335], ["Br", "1a", 0.4805, 0.1423, 0.7458], ["Br", "1a", 0.8148, 0.4433, 0.6955], ["Br", "1a", 0.8249, 0.2379, 0.284]], "relaxed_in": "r²SCAN+rVV10", "starting_structure": "a calculated one from the Alexandria database"}, "ground_state": {"method": "r²SCAN+rVV10", "program": "our DFT code", "energy_above_hull_meV_per_atom": 81, "magnetic_order": "ferromagnetic", "kind_of_order_is_decided_in_this_method": false}, "notes_on_the_results": {"notes": ["Within 1.5 eV of the Fermi level the density of states, per eV and atom and averaged over about 0.1 eV, is highest (1.21) at +1.45 eV. Within 1.5 eV of the Fermi level it is lowest (0.10) at −0.30 eV.", "The remaining notes are on the crystal's structure and ground state.", "The crystal's relaxation moved far from the starting structure.", "The magnetic order is undecided, since no order with opposed spins was tried."]}, "run_times": {"this_property": ["Our DFT code, r²SCAN+rVV10 single point with density of states, 3 runs (10 atoms, 1,080-point k-mesh for the density of states, spin-polarised): from 7.1 min (175 k-points) to 12 min (560 k-points) on 16 vCPUs (Intel Xeon), summing to 28 min."]}}